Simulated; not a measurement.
{"formula": "MgCrV(PO4)2F2", "space_group": "P-1", "property": "lattice thermal conductivity", "of": {"temperature_K": 600}, "method": {"name": "the phonons' Boltzmann equation with three-phonon, four-phonon and isotope scattering but none by spins, and wave-like tunnelling between branches, on forces from r²SCAN+U", "program": "The DFT code, phono3py 4.13 and FourPhonon 1.3, with our own scripts for the force constants", "known_error": "In our test of r²SCAN near 300 K on 44 crystals that are bonded in three dimensions, it lay typically 13% above single crystals' measured values and 50% above polycrystals', and one in ten was off by a factor of 2. None of those was a metal or a magnet, or held hydrogen."}, "notes": ["The crystal is taken as perfectly ordered, and any mixing of its elements on one kind of site, as in a solid solution, would usually lower the conductivity, and greatly if their masses differ widely.", "The conductivity is a mean over directions, for the perfect lattice as it is at 0 K, whether or not that survives to this temperature.", "The force constants were fitted to the forces in 70 randomly displaced supercells, with Born charges found by perturbation theory with PBEsol+U, on the crystal as relaxed in that, with a U of 2.8 eV on Cr and 2.4 eV on V.", "The forces are those of the antiferromagnetic state that was calculated, at 0 K. Heat that the spins carry is left out, and so is their scattering of phonons. That scattering would lower the lattice's part, above all where the spins are disordered. In our test at 300 K, MnF₂, MnO and MnTe, and NiO and Fe₂O₃ with a U, came out at 0.7 to 1.4 times their measured conductivities, but Cr₂O₃ at 3.4 times.", "The strongest bonds set the cubic forces' share, which says little of a loosely held atom.", "The carriers' medians are weighted by the heat that each mode carries, and that of the free path needn't be the product of the other two. These medians follow whichever modes still carry the heat, so more scattering can raise them.", "Branches are counted from the lowest at each wavevector.", "The phonons' mesh has 567 wavevectors, and a listed mode's share of the heat is that of all its equivalent wavevectors together. The modes nearest Γ also stand for the longer waves that the mesh misses, so their shares, and those of the lowest frequencies, depend on the mesh. The four-phonon rates are sampled at random, so the lifetime and share of a mode that is scattered mostly that way can be far off.", "Tunnelling between branches is in the conductivity, and is left out of the shares of the heat and of the medians.", "An element's sites are numbered in the order in which the structure lists them.", "The heat capacity and the diffusivity too are the vibrations' alone.", "Wavevectors q are in the reciprocal axes of the conventional cell.", "The remaining notes are on the crystal's structure and ground state.", "In our tests on oxides, the gap in r²SCAN with a U missed measured ones by 0.5 eV on average, and was about as often too wide as too narrow.", "r²SCAN+U can choose the wrong magnetic order, or give one to a crystal that really has none."], "values": {"conductivity_W_per_m_K": 3.9, "conductivity_by_axis_W_per_m_K": {"a": 3.8, "b": 5.2, "c": 3.4}, "principal_conductivities_W_per_m_K": [2.8, 3.9, 5.2], "isotopically_pure_conductivity_W_per_m_K": 4.0, "conductivity_in_100_nm_grains_W_per_m_K": 3.5, "conductivity_by_axis_within_one_100_nm_grain_W_per_m_K": {"a": 3.4, "b": 4.6, "c": 3.0}, "frequency_below_which_heat_is_carried_in_100_nm_grains_cm-1": {"50%": 118, "90%": 383}, "percent_of_heat_by_the_lowest_three_branches_in_100_nm_grains": 54, "lattice_thermal_diffusivity_mm2_per_s": 1.3, "isochoric_heat_capacity_MJ_per_m3_K": 3.12, "heat_carriers": {"median_free_path_nm": 5.2, "median_speed_km_per_s": 3.5, "median_lifetime_ps": 1.6, "percent_of_heat_capacity_that_carries_half_the_heat": 2.3}, "frequency_below_which_heat_is_carried_cm-1": {"50%": 107, "90%": 350}, "percent_of_heat_by_frequency_cm-1": {"0 to 100": 47, "100 to 200": 31, "200 to 300": 10, "300 to 400": 4, "400 to 500": 2, "500 to 600": 1, "over 600": 5}, "percent_of_heat_by_branch": {"1": 20, "2": 24, "3": 15, "4": 5, "5": 4, "6": 3, "7 to 45": 29}, "modes_that_carry_the_most_heat": [{"branch": 3, "at": "q = (0, 1/9, 0)", "equivalent_wavevectors": 2, "frequency_cm-1": 65, "speed_km_per_s": 8.6, "lifetime_ps": 7.0, "percent_of_heat": 2.4}, {"branch": 3, "at": "q = (0, 0, 1/7)", "equivalent_wavevectors": 2, "frequency_cm-1": 48, "speed_km_per_s": 6.1, "lifetime_ps": 11, "percent_of_heat": 1.9}, {"branch": 2, "at": "q = (0, 1/9, −1/7)", "equivalent_wavevectors": 2, "frequency_cm-1": 38, "speed_km_per_s": 4.7, "lifetime_ps": 16, "percent_of_heat": 1.6}, {"branch": 3, "at": "q = (1/9, 0, 0)", "equivalent_wavevectors": 2, "frequency_cm-1": 53, "speed_km_per_s": 6.3, "lifetime_ps": 7.6, "percent_of_heat": 1.5}, {"branch": 2, "at": "q = (0, 1/9, 0)", "equivalent_wavevectors": 2, "frequency_cm-1": 34, "speed_km_per_s": 4.5, "lifetime_ps": 14, "percent_of_heat": 1.4}, {"branch": 2, "at": "q = (1/9, 0, 0)", "equivalent_wavevectors": 2, "frequency_cm-1": 38, "speed_km_per_s": 4.8, "lifetime_ps": 11, "percent_of_heat": 1.2}, {"branch": 2, "at": "q = (1/9, −1/9, 0)", "equivalent_wavevectors": 2, "frequency_cm-1": 50, "speed_km_per_s": 4.8, "lifetime_ps": 12, "percent_of_heat": 1.2}, {"branch": 1, "at": "q = (1/9, 0, −1/7)", "equivalent_wavevectors": 2, "frequency_cm-1": 29, "speed_km_per_s": 3.1, "lifetime_ps": 24, "percent_of_heat": 1.2}], "heat_capacity_weighted_anharmonic_linewidth_percent_of_frequency": 3.5, "cubic_forces_at_classical_thermal_displacements_percent_of_harmonic": 19, "four_phonon_percent_of_heat_carrying_phonons_scattering": 27, "tunnelling_percent_of_conductivity": 19}, "structure": {"cell": {"a": 5.087, "b": 5.384, "c": 7.277, "alpha": 110.87, "beta": 108.65, "gamma": 91.8}, "sites": [["Mg", "1a", 0, 0, 0], ["Cr", "1c", 0, 0.5, 0], ["V", "1f", 0.5, 0, 0.5], ["P", "2i", 0.3834, 0.6038, 0.7453], ["O", "2i", 0.1791, 0.6812, 0.8688], ["O", "2i", 0.3095, 0.3103, 0.0897], ["O", "2i", 0.3231, 0.3014, 0.6261], ["O", "2i", 0.3466, 0.769, 0.6112], ["F", "2i", 0.1443, 0.8538, 0.2311]], "relaxed_in": "r²SCAN+U (U = 1 eV on Cr and 1 eV on V)", "starting_structure": "a calculated one from the Materials Project"}, "ground_state": {"method": "r²SCAN+U", "program": "dft", "energy_above_hull_meV_per_atom": 39, "magnetic_order": "antiferromagnetic"}, "notes_on_the_results": {"notes": ["The direction of the lowest principal value lies 10° from the normal to a and b.", "The conductivity would be 38% higher without four-phonon scattering, and 2% lower in the relaxation-time approximation.", "Our own correction for the longest sound waves, which phono3py's mesh samples poorly, gives 9% of the conductivity.", "The grains' walls are taken to scatter every phonon. The conductivity in grains includes 0.75 W/(m K) of tunnelling, which was calculated again with the walls' scattering added to the modes' widths. The values by axis within one grain include tunnelling.", "Tunnelling isn't calculated again for the mean values without four-phonon scattering and with one isotope of each element, but is held at 0.75 W/(m K).", "By the fitted force constants, the lowest optical mode at Γ is 94 cm⁻¹, with 90% of its kinetic energy on O (50% on O4 and 38% on O3); and the lowest mode of the waves that double the cell, at q = (1/2, 0, 1/2), is 67 cm⁻¹, with 39% of its kinetic energy on O (15% on O4 and 11% on O2), 23% on V, 12% on Cr and 11% on F. A mode can be low because its atoms are heavy, so these shares needn't show which atom is held most loosely.", "A separate calculation of its harmonic spectrum, by frozen waves, found no imaginary mode at its own wavevectors."]}, "run_times": {"this_property": ["Drawing of randomly displaced supercells: 6 s on 4 vCPUs (Intel Xeon).", "r²SCAN+U single point, 74 runs (spin-polarised): from 32 s (90 atoms, 2×2×2 k-mesh) to 4.5 min (150 atoms, 12 k-points) on 16 vCPUs, summing to 2.3 h.", "PBEsol+U single point, 3 runs (30 atoms, spin-polarised): from 10 s (30 k-points) to 18 s (120 k-points) on 16 vCPUs, summing to 41 s.", "PBEsol+U search for the lowest filling of the orbitals (30 atoms, 8 k-points, spin-polarised, light settings): 95 s on 4 vCPUs (Intel Xeon).", "PBEsol+U relaxation (30 atoms, 30 k-points, spin-polarised, 5 steps): 19 s on 16 vCPUs (AMD EPYC).", "PBEsol+U single point with band energies, 2 runs (30 atoms, 120 k-points, spin-polarised): 41 s (bands at 54 k-points) and 42 s (bands at 115 k-points) on 16 vCPUs.", "PBEsol+U DFPT permittivity and Born charges with their ground state (30 atoms, 60 k-points, further k-points of its own for the field's response, spin-polarised): 1.8 min on 16 vCPUs (AMD EPYC).", "phono3py and FourPhonon, phonon Boltzmann transport with three-phonon scattering and randomly sampled four-phonon processes, after a fit of force constants to given forces (15 atoms, 567 three-phonon q-points): 11 min on 16 vCPUs (AMD EPYC).", "Together these used 40 vCPU-hours."]}}